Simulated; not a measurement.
{"formula": "Bi6SeO12", "space_group": "R-3", "property": "surface energy and band edges", "of": {"face": "(1 1 -2 0)", "termination": "Bi, with O at 0.32 Å and BiO at 0.74 Å beneath it as cut"}, "method": {"name": "r²SCAN on a slab, with HSE06 for the band edges that are marked so", "program": "dft", "known_error": "In our tests on ten faces, ionisation energies were on average 0.4 eV off in HSE06 and 0.8 in r²SCAN, and up to 1.1 and 1.7 too low (MgO), and seven faces' affinities 0.3 and 0.4 eV off on average, and up to 0.9 and 1.2; the surface energy is untested."}, "notes": ["The slab is bare and stoichiometric. A learned potential (PET-OMat) chose its cut and starting positions, from which r²SCAN relaxed it, with its middle held. A reconstruction may have been missed.", "The remaining notes are on the crystal's structure and ground state.", "With spin–orbit coupling a gap in r²SCAN is usually too narrow, so it needn't be nearer the real one than the gap without."], "values": {"surface_energy_J_per_m2": 0.27, "ionisation_energy_eV": 4.94, "electron_affinity_eV": 2.65, "ionisation_energy_hse06_eV": 5.36, "electron_affinity_hse06_eV": 2.33, "gap_at_face_eV": 2.29, "tensile_surface_stress_averaged_over_directions_N_per_m": 0.4, "outer_atoms_move_out_from_slab_middle_A": {"Bi": -0.19}}, "structure": {"cell": {"a": 10.412, "c": 9.186}, "sites": [["Bi", "18f", 0.0471, 0.2372, 0.6597], ["Se", "3a", 0, 0, 0], ["O", "18f", 0.0363, 0.161, 0.8894], ["O", "18f", 0.0399, 0.203, 0.3922]], "relaxed_in": "r²SCAN", "starting_structure": "a calculated one from the Alexandria database", "slab": {"atoms": 76, "thickness_A": 20.8, "surface_cell": {"a": 6.75, "b": 8.58, "gamma": 107.5}}}, "ground_state": {"method": "r²SCAN", "program": "dft", "energy_above_hull_meV_per_atom": 103, "magnetic_order": "none"}, "notes_on_the_results": {"notes": ["The cut breaks 7.2 Bi–O (2.67 Å) bonds per nm², besides 14.5 Bi–O (2.91 to 2.92 Å) contacts, for the two new faces together.", "The values leave out spin–orbit coupling, which takes the crystal's gap from 2.29 to 2.16 eV, and can move both band edges.", "The remaining notes are on the crystal's structure and ground state.", "Without spin–orbit coupling, a wide gap in r²SCAN of an oxide of Bi is typically within about 10% of the measured edge of absorption."]}, "run_times": {"this_property": ["The learned potential PET-OMat, first guess at the structure, which DFT may not use (19 atoms): 12 s on 4 vCPUs (Intel Xeon).", "The learned potential PET-OMat, screening and relaxations of candidate slabs, 3 runs (at most 128 atoms): from 3.8 min (1 face) to 11 min (14 faces) on 16 vCPUs (AMD EPYC), summing to 19 min.", "r²SCAN relaxation in a fixed cell (57 atoms, 6 k-points, cell with vacuum, 10 steps): 2.9 min on 16 vCPUs (Intel Xeon).", "r²SCAN relaxation in a fixed cell (114 atoms, 3 k-points, cell with vacuum, 10 steps): 6 s on one H100 GPU.", "r²SCAN single point, 4 runs: from 11 s (19 atoms, 45 k-points) to 69 s (57 atoms, 9 k-points, cell with vacuum) on 4 vCPUs, summing to 2.6 min.", "r²SCAN single point (114 atoms, 3 k-points, cell with vacuum): 60 s on 16 vCPUs (AMD EPYC).", "r²SCAN relaxation in a fixed cell, 6 runs (cell with vacuum): from 33 s (76 atoms, 6 k-points, 5 steps) to 3.9 min (171 atoms, 3 k-points, 14 steps) on 16 vCPUs (AMD EPYC), summing to 11 min.", "r²SCAN single point, 16 runs: from 12 s (57 atoms, 4 k-points, cell with vacuum) to 10 min (114 atoms, 45 k-points, cell with vacuum) on 16 vCPUs (AMD EPYC), summing to 40 min.", "r²SCAN single point (19 atoms, 36 k-points): 16 s on 4 vCPUs (AMD EPYC).", "r²SCAN single point with band energies, 2 runs (cell with vacuum): 58 s (76 atoms, 9 k-points, bands at 20 k-points) and 2.9 min (171 atoms, 3 k-points, bands at 11 k-points) on 16 vCPUs (AMD EPYC).", "r²SCAN single point with band energies, 2 runs (19 atoms, bands at 1 k-point): 8 s (3×3×3 k-mesh) and 11 s (54 k-points) on 4 vCPUs (AMD EPYC).", "HSE06 single point with band energies (19 atoms, 54 k-points, bands at 2 k-points): 29 s on 16 vCPUs (AMD EPYC).", "HSE06 single point, 3 runs (cell with vacuum): from 74 s (57 atoms, 4 k-points) to 3.0 min (114 atoms, 2 k-points) on 16 vCPUs (AMD EPYC), summing to 5.8 min.", "Together these used 23 vCPU-hours and 6 s of an H100.", "These runs were for 6 cuts of its faces together."]}}